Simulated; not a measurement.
{"film": "amorphous In–Ga oxide (In:Ga = 1:1)", "defect": "an oxygen vacancy", "method": "Plane-wave PAW DFT in VASP 6.6.1, with the potentials In_d, Ga_d_GW, Zn, O and H, at 450 eV, in a periodic amorphous cell of about 72 metal atoms, made self-consistent at the one k-point (¼, ¼, ¼). Each run begins with a rough one in PBEsol, which in a charged cell gives a BRMIX warning, as it starts from neutral atoms. Every run is a single point at a structure that r²SCAN relaxed in our DFT code, in a cell that a learned potential had quenched. A defect's structure is a minimum from a search about one site. It needn't be the lowest there, nor its charge the stable one. The cell has one defect for about 100 O, and a uniform background cancels any charge. Its O are matched to the perfect film's by the least movement, which also names any vacant site, and a distance from the defect is from the nearest of that site and its H. The O K edge is the absorption of X-rays by one O's 1s electron, in the dipole approximation, as the mean of three polarisations. The cell is made self-consistent, without spin, with a whole 1s electron or half of one taken from that O and from the cell, in the meta-GGA r²SCAN or LAK. With that density held, the empty levels are found at four special k-points. A line's energy is its level, plus the cost in total energy of the whole hole in the same functional, plus one constant for each method, which puts crystalline ZnO's highest peak at 537.6 eV, the median of seven published spectra, which span 1.1 eV. Lines are Gaussians, 1 eV wide at half height, and there are no vibrations or excitations of a second electron. Everything is for 528 to 548 eV. The edge is where the cross-section first reaches 0.25 Mb, the mean energy is weighted by it, and a peak is a maximum that stands out by 3% of the highest. An initial-state shift is the depth of r²SCAN's 1s level with no hole, less the mean in the perfect cell. For that, the levels of the half of the atoms that lie furthest from the defect are aligned with the perfect cell's. The O is the hydroxyl's, or at a vacancy the one within 4 Å whose level the vacancy changes most, up or down. It's compared with the O at the same site of the perfect film. A film's spectrum would be the mean over all its O. In, Ga and Zn count as bonded to O within 2.65, 2.35 and 2.5 Å, and to H within 2.45, 2.2 and 2.25, and H to O within 1.3.", "film's_making": "The film is modelled by 8 cubic, periodic and stoichiometric cells of 180 atoms, with no surface and no hydrogen of their own. A learned potential cooled each from a melt, at 10 K/ps from 1,900 to 700 K, at no pressure. r²SCAN relaxed the cells to zero pressure, though a cube keeps a shear stress of about 1 GPa, and aged them: it put a vacancy (neutral, and +2) or a proton at each O, or a hydride beside each metal atom, relaxed, undid that and relaxed again, and kept any form that was over 0.04 eV lower with no O–O or metal–metal bond. A wider search can still find lower ones. A sputtered or ALD film isn't made so, and its structure may differ.", "known_errors": "At three sites in r²SCAN with a whole hole, a 3×3×3 mesh in place of the four k-points changed the cross-section by 1% on average, and moved the edge and peaks by at most 0.1 eV, though a faint peak can come or go. No larger cell was tried, and no second code has repeated a spectrum.", "lab_check": "Six measured peaks of crystalline β-Ga₂O₃, In₂O₃ and Mg(OH)₂ were compared with our nearest ones. On the scale that we had fixed beforehand, from the highest peaks of ZnO and MgO, r²SCAN's with a whole hole were 1.0 eV off on average, or 30% of the peaks' spacing, which misses our bar of 15%. That matched different peaks of MgO, so after seeing the spectra we set the scale here on ZnO alone. On it the miss is 0.5 eV (15%) with a whole hole in either functional, which is no fresh test. Half a hole does as well on the oxides, but gives no separate first peak in the hydroxide. The heights weren't checked, and we found no measured spectrum of a film like these or of a defect.", "series": "O K edges: oxygen vacancies in amorphous In–Ga oxide (In:Ga = 1:1)", "cell": {"name": "cell 8, site 169", "atoms_with_no_defect": "In36 Ga36 O108", "side_Å": 13.16, "film's_density_g/cm³": 6.02}, "charge": "0", "metals_about_the_vacant_site_in_the_perfect_film": "In2Ga2", "atoms_within_4_Å_of_the_defect_or_described_below,_by_their_numbers_in_this_cell,_xyz_in_Å": "the vacant site: 0.00 0.00 0.00; Ga 54: -0.59 -0.78 0.87; In 17: 0.11 -0.32 -1.86; O 111: 1.86 0.60 -0.75; In 6: 0.52 2.15 0.03; O 78: 0.99 -0.62 1.99; Ga 66: 2.44 -0.04 1.01; O 149: -1.78 0.20 1.96; O 155: -2.53 0.78 -0.83; O 125: -0.35 1.83 -2.09; O 126: 0.59 -2.36 -1.49; O 82: -1.38 -2.48 1.18; O 150: -0.20 2.49 2.06; O 166: 2.28 1.80 1.48; Ga 39: -2.10 2.36 -1.72; O 101: 3.34 -1.41 0.05; O 174: -1.45 -1.51 -2.99; O 87: -1.29 3.43 -0.25; Ga 37: -1.21 1.41 3.25; In 33: -3.59 0.57 0.91; O 75: 1.02 0.26 -3.65; In 3: -3.22 -0.63 -2.26", "about_this_form": ["In r²SCAN this form's highest filled level lies 0.3 to 0.7 eV under the conduction edge. "], "O": "atom 111", "is": "the most changed O within 4 Å", "neighbours_(and_how_many_O_each_metal_has)": "Ga at 1.96 Å (5 O), In at 2.11 Å (6 O), In at 2.19 Å (6 O), In at 2.27 Å (5 O)", "from_the_defect_Å": 2.09, "in_the_perfect_film": "In at 2.01 Å (6 O), Ga at 2.02 Å (5 O), In at 2.26 Å (7 O), In at 2.29 Å (6 O)", "moved_from_there_Å": 0.44, "initial-state_shift_in_r²SCAN_eV": 0.11, "of_which_the_change_from_the_perfect_film_eV": 0.65, "absorption_in_the_perfect_film": {"cross-section_in_Mb_at_every_0.5_eV_from_528_eV": {"r²SCAN, whole hole": "0.00 0.00 0.00 0.00 0.02 0.05 0.11 0.22 0.37 0.64 0.89 0.96 0.87 0.64 0.51 0.55 0.68 0.64 0.51 0.51 0.59 0.64 0.70 0.71 0.64 0.60 0.64 0.71 0.67 0.60 0.60 0.53 0.42 0.37 0.34 0.31 0.28 0.25 0.24 0.27 0.30", "r²SCAN, half a hole": "0.00 0.00 0.00 0.01 0.04 0.08 0.14 0.23 0.37 0.66 0.98 1.06 0.88 0.65 0.58 0.70 0.79 0.67 0.59 0.63 0.66 0.72 0.79 0.76 0.70 0.71 0.85 0.93 0.81 0.76 0.74 0.64 0.56 0.49 0.43 0.38 0.32 0.29 0.30 0.31 0.32", "LAK, whole hole": "0.00 0.00 0.00 0.00 0.02 0.06 0.12 0.22 0.37 0.61 0.84 0.90 0.83 0.65 0.52 0.55 0.65 0.61 0.49 0.50 0.57 0.61 0.66 0.67 0.60 0.57 0.61 0.69 0.67 0.60 0.60 0.54 0.42 0.37 0.33 0.31 0.28 0.25 0.24 0.27 0.29"}, "peaks_in_eV_(and_Mb)": {"r²SCAN, whole hole": "533.4 (0.96), 536.1 (0.69), 539.3 (0.72), 541.6 (0.72)", "r²SCAN, half a hole": "533.3 (1.06), 535.9 (0.80), 539.1 (0.79), 541.4 (0.94)", "LAK, whole hole": "533.5 (0.90), 536.1 (0.66), 539.3 (0.68), 541.6 (0.70)"}, "edge_eV": {"r²SCAN, whole hole": 531.63, "r²SCAN, half a hole": 531.6, "LAK, whole hole": 531.63}, "mean_energy_eV": {"r²SCAN, whole hole": 538.65, "r²SCAN, half a hole": 538.85, "LAK, whole hole": 538.69}}, "absorption_with_the_defect": {"cross-section_in_Mb_at_every_0.5_eV_from_528_eV": {"r²SCAN, whole hole": "0.00 0.00 0.00 0.00 0.01 0.06 0.16 0.30 0.51 0.78 0.89 0.77 0.64 0.58 0.54 0.59 0.70 0.81 0.79 0.70 0.64 0.61 0.56 0.53 0.55 0.57 0.61 0.66 0.70 0.62 0.45 0.35 0.34 0.33 0.32 0.34 0.34 0.33 0.35 0.38 0.37", "r²SCAN, half a hole": "0.00 0.00 0.00 0.01 0.05 0.12 0.20 0.33 0.55 0.86 1.02 0.88 0.69 0.59 0.58 0.65 0.77 0.87 0.88 0.87 0.84 0.74 0.65 0.63 0.64 0.69 0.75 0.86 0.88 0.69 0.49 0.43 0.42 0.40 0.41 0.40 0.38 0.39 0.42 0.42 0.42", "LAK, whole hole": "0.00 0.00 0.00 0.00 0.01 0.08 0.18 0.31 0.51 0.76 0.84 0.70 0.59 0.57 0.56 0.59 0.66 0.76 0.74 0.66 0.61 0.59 0.54 0.50 0.53 0.55 0.59 0.64 0.68 0.61 0.44 0.35 0.33 0.33 0.32 0.33 0.33 0.32 0.35 0.37 0.37"}, "peaks_in_eV_(and_Mb)": {"r²SCAN, whole hole": "532.9 (0.89), 536.7 (0.82), 542.0 (0.70)", "r²SCAN, half a hole": "533.0 (1.02), 536.8 (0.88), 541.8 (0.90)", "LAK, whole hole": "532.9 (0.85), 536.7 (0.77), 542.0 (0.68)"}, "edge_eV": {"r²SCAN, whole hole": 531.35, "r²SCAN, half a hole": 531.23, "LAK, whole hole": 531.3}, "mean_energy_eV": {"r²SCAN, whole hole": 538.59, "r²SCAN, half a hole": 538.67, "LAK, whole hole": 538.6}}, "change_from_the_perfect_film_eV": {"edge": {"r²SCAN, whole hole": -0.28, "r²SCAN, half a hole": -0.37, "LAK, whole hole": -0.34}, "mean energy": {"r²SCAN, whole hole": -0.06, "r²SCAN, half a hole": -0.18, "LAK, whole hole": -0.08}}, "run_times": ["r²SCAN ground state, with core levels and field gradients, in VASP, 2 runs (179 to 180 atoms): 439 to 702 s each on 16 vCPUs (AMD EPYC).", "r²SCAN single point with a core hole, and its absorption at that density, in VASP, 2 runs (179 to 180 atoms): 3,032 to 3,494 s each on 16 vCPUs (Intel Xeon).", "r²SCAN single point with half a core hole, and its absorption at that density, in VASP, 2 runs (179 to 180 atoms): 2,667 to 3,510 s each on 16 vCPUs (Intel Xeon).", "LAK single point with a core hole, and its absorption at that density, in VASP, 2 runs (179 to 180 atoms): 2,557 to 3,941 s each on 16 vCPUs (AMD EPYC, Intel Xeon).", "LAK ground state, with core levels and field gradients, in VASP, 2 runs (179 to 180 atoms): 695 to 1,021 s each on 16 vCPUs (Intel Xeon)."]}